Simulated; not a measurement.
{"formula": "Cu2GeS3", "space_group": "Cc", "property": "sound speeds, the Debye temperature, and rough estimates of the thermal conductivity", "method": {"name": "Christoffel's equation for sound, starting from the crystal as relaxed in vdW-DF2", "program": "VASP 6.6.1", "run_in": "vdW-DF2", "by_quantity": ["Debye temperature, longitudinal speed of sound, transverse speed of sound: vdW-DF2, from the elastic constants"], "in_general": "The elastic constants, from strained cells in the ground state's own method, give the speeds and the Debye temperature. Cahill's model gives the conductivity of a glass, and Slack's formula a rough one for the crystal, with no scattering calculated and the anharmonicity guessed from Poisson's ratio. In our test on 51 measured crystals, with r²SCAN's elastic constants, Slack's was typically off by a factor of 2.6, either way. The ground state's own program gives the stresses. Our own scripts fit the elastic constants to them, and apply the published formulas."}, "values": {"longitudinal_sound_speed_of_a_polycrystal_in_km/s": 4.82, "shear_sound_speed_of_a_polycrystal_in_km/s": 2.62, "Debye_mean_of_the_sound_speeds_in_km/s": 2.89, "highest_sound_speed_in_any_direction_in_km/s": 5.22, "lowest_sound_speed_in_any_direction_in_km/s": 2.07, "acoustic_impedance_of_a_polycrystal_in_MRayl": 18.9, "Debye_temperature_from_the_elastic_constants_in_K": 312, "least_lattice_thermal_conductivity_at_300_K_by_Cahill's_model_in_W/(m_K)": 0.68, "lattice_thermal_conductivity_at_300_K_by_Slack's_formula_in_W/(m_K)": null}, "structure": {"cell": {"a": 6.71, "b": 11.702, "c": 6.765, "beta": 109.12}, "sites": [["Cu", "4a", 0, 0.083, 0], ["Cu", "4a", 0.0107, 0.2494, 0.4977], ["Ge", "4a", 0.0221, 0.4124, 0.0162], ["S", "4a", 0.3834, 0.0834, 0.1307], ["S", "4a", 0.3863, 0.2476, 0.6268], ["S", "4a", 0.387, 0.4152, 0.1256]], "relaxed_in": "vdW-DF2", "starting_structure": "a calculated one from the Materials Project"}, "notes_on_the_results": {"notes": ["Sound, from the elastic constants by VASP's vdW-DF2: in a polycrystal 4.82 km/s lengthwise and 2.62 in shear, from a bulk modulus of 55.0 GPa, a shear modulus of 26.9 GPa and a density of 3.92 g/cm³. Its acoustic impedance is 18.9 MRayl.", "The three waves' speeds in km/s are 5.11, 2.83 and 2.34 along a; 5.07, 3.05 and 2.09 along b; 4.91, 2.69 and 2.36 along c. Over all directions they range from 2.07 to 5.22.", "Debye temperature: 312 K, from a mean speed of 2.89 km/s, which is over the single crystal's directions and weights the slowest waves most.", "Cahill's model gives 0.68 W/(m K) at 300 K for the conductivity that its lattice would have as a glass, which is roughly the least that it could have.", "In vdW-DF2 it is a metal, whose electrons carry and scatter heat, so Slack's estimate is left out."]}, "run_times": {"this_calculation": ["The learned potential PET-OMat, finite-difference Hessian to precondition DFT's relaxation, 8 runs (12 atoms): 9 to 10 s each on 4 vCPUs (AMD EPYC), summing to 76 s.", "VASP, vdW-DF2 relaxation in a fixed cell for the elastic constants, 8 runs (12 atoms, 9×9×9 k-mesh): from 16 min (3 steps) to 67 min (4 steps) on 16 vCPUs, summing to 5.3 h.", "Together these used 85 vCPU-hours."]}}